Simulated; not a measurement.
{"formula": "BaSn5", "space_group": "P6/mmm", "property": "surface energy and work function", "of": {"face": "(0 0 0 1)", "termination": "half a plane of Ba, with 2 Sn at 2.14 Å beneath it as cut"}, "method": {"name": "r²SCAN on a slab", "program": "dft", "known_error": "In our r²SCAN tests, work functions were 0.2 eV too low on average and up to 0.7 (37 faces of 16 crystals), and five elements' mean surface energies within 21% of measurement; compounds' are untested."}, "notes": ["The surface stress is rough: in our test on one face of a metal, it went from 0.8 to 1.9 N/m with the mesh and the thickness.", "The cut leaves half of one plane on each side, and a face that ends in a whole plane can have very different values.", "The cut breaks 27.8 Ba–Sn (3.62 to 3.78 Å) bonds per nm², for the two new faces together.", "The slab is bare and stoichiometric. A learned potential (PET-OMat) chose its cut and starting positions, from which r²SCAN relaxed it. A reconstruction may have been missed, and no other thickness was tried.", "The values leave out spin–orbit coupling.", "The remaining notes are on the crystal's structure and ground state.", "A real form can lie above another if it is made at high pressure or temperature. DFT can also misrank two forms, as r²SCAN puts rutile above anatase, and hcp Co above bcc.", "r²SCAN puts grey tin, the reference for Sn, about 0.1 eV per atom too far below white tin, the metal (against the real difference in Mehl et al., arXiv:2010.07168). So a metal's formation energy can be about 0.1 eV too high for each Sn atom, as our fit to measured intermetallics also finds, with a wide scatter. That changes its energy above the hull only where elemental Sn is a competing phase."], "caution": "The crystal's structure or ground state is in some doubt; see the notes after the results.", "values": {"surface_energy_J_per_m2": 0.54, "work_function_eV": 1.67, "tensile_surface_stress_averaged_over_directions_N_per_m": 0.2, "outer_atoms_move_out_from_slab_middle_A": {"Ba": -0.41}}, "structure": {"cell": {"a": 5.395, "c": 7.233}, "sites": [["Ba", "1a", 0, 0, 0], ["Sn", "1b", 0, 0, 0.5], ["Sn", "4h", "1/3", "2/3", 0.2966]], "relaxed_in": "r²SCAN", "starting_structure": "a calculated one from the Materials Project", "slab": {"atoms": 24, "thickness_A": 14.5, "surface_cell": {"a": 5.4, "b": 9.35, "gamma": 90.0}}}, "ground_state": {"method": "r²SCAN", "program": "dft", "energy_above_hull_meV_per_atom": 69, "magnetic_order": "none"}, "notes_on_the_results": {"notes": ["The remaining notes are on the crystal's structure and ground state.", "Another structure of this formula, one built by analogy with a form of BaGe₅, in space group Imma, lies 20 meV per atom below the crystal."]}, "run_times": {"this_property": ["The learned potential PET-OMat, first guess at the structure, which DFT may not use (6 atoms): 14 s on 4 vCPUs (AMD EPYC).", "The learned potential PET-OMat, screening and relaxations of candidate slabs, 3 runs (at most 112 atoms): from 23 s (1 face) to 4.6 min (13 faces) on 16 vCPUs (AMD EPYC), summing to 5.9 min.", "r²SCAN relaxation in a fixed cell, 4 runs (cell with vacuum): from 23 s (18 atoms, 35 k-points, 5 steps) to 60 s (36 atoms, 20 k-points, 5 steps) on 16 vCPUs (AMD EPYC), summing to 2.5 min.", "r²SCAN single point, 6 runs: from 14 s (12 atoms, 594 k-points) to 70 s (30 atoms, 48 k-points, cell with vacuum) on 16 vCPUs (AMD EPYC), summing to 4.4 min.", "r²SCAN single point, 2 runs (6 atoms): 62 s (1,200 k-points) and 70 s (1,232 k-points) on 4 vCPUs (AMD EPYC).", "Together these used 3.6 vCPU-hours.", "These runs were for 4 cuts of its faces together."]}}